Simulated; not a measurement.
{"formula": "CoF2", "space_group": "P4_2/mnm", "property": "relaxed structure and ground state", "method": {"name": "r²SCAN", "program": "dft", "in_general": "The crystal is relaxed with density functional theory in a plane-wave PAW code, using r²SCAN, a meta-GGA functional, with spin. DFT starts from a learned potential's guess (PET-MAD or PET-OMat) where that lies near the starting structure, and from the starting structure too where the guess goes far. A few collinear magnetic orders are tried wherever a moment survives, and the relaxation keeps the starting symmetry unless such an order lowers it. All this is at 0 K, for perfectly ordered crystals, without zero-point energy, spin–orbit coupling, a Hubbard U or long-range dispersion forces."}, "structure": {"cell": {"a": 4.663, "c": 3.185}, "sites": [["Co", "2a", 0, 0, 0], ["F", "4f", 0.3039, 0.3039, 0]], "relaxed_in": "r²SCAN", "starting_structure": "a measured one from the Crystallography Open Database", "before_relaxation": {"space_group": "P4_2/mnm", "cell": {"a": 4.696, "c": 3.179}, "sites": [["Co", "2a", 0, 0, 0], ["F", "4f", 0.3034, 0.3034, 0]]}}, "values": {"volume_Å3_per_atom": 11.54, "density_g_per_cm3": 4.65, "formation_energy_eV_per_atom": -2.244, "cohesive_energy_eV_per_atom": 4.41, "band_gap_eV": 1.75, "least_direct_gap_eV": 1.8, "magnetic_order": "antiferromagnetic", "net_spin_moment_μB_per_formula_unit": 0.0, "largest_atomic_spin_moment_μB": 2.59}, "measured": ["Measured at 293 K: a = 4.696 Å and c = 3.179 Å (O'Toole and Streltsov, Acta Crystallographica B, 2001; COD 2103614). The relaxed volume is 1.2% smaller. In the measured cell, the relaxed fractional coordinates put every atom within 0.01 Å of its measured place."], "notes_on_the_results": {"notes": ["Relaxed CoF₂: space group P4_2/mnm, 6 atoms in the primitive cell, 11.54 Å³ per atom, 4.65 g/cm³", "Neighbours: Co has 6 F (2 at 2.00 and 4 at 2.05 Å) [CoF₆ octahedron, angles 78 to 102°]. F has 3 Co (1 at 2.00 and 2 at 2.05 Å). The shortest Co–Co distance is 3.19 Å.", "Formation energy: −2.244 eV per atom, from ferromagnetic fcc Co (space group Fm-3m, lower in r²SCAN than its usual form) and F₂ molecules.", "Cohesive energy: 4.41 eV per atom, from free atoms. The elements' own are Co 4.73, F 0.88. The calculated values leave out spin–orbit coupling, which lowers the cohesive energy of this crystal by 0.04 eV per atom, to 4.37. That estimate has only the changes in the elements' own cohesive energies.", "Magnetism: antiferromagnetic, with no net moment. Spins are parallel out to 3.19 Å, and opposed in all of the Co–Co pairs at 3.66 Å and in none at 4.66 Å. The spins form alternating (100) layers, 2.3 Å apart. The moments within atomic spheres, whose radii are about 0.4 of each atom's shortest bond and so grow with it, are Co ±2.59 μB.", "This is the lowest state found from ten collinear starts. On the structure relaxed from parallel spins, rougher runs with fewer k-points give the states these energies in meV per Co, by the share of Co–Co pairs that are opposed: this order (none at 3.20 Å, all at 3.66 Å and none at 4.65 Å), −16.0; half at 3.20 Å, 3/4 at 3.66 Å and none at 4.65 Å, −13.5; all at 3.20 Å, half at 3.66 Å and half at 4.65 Å, −11.1; all at 3.20 Å, half at 3.66 Å and none at 4.65 Å, −10.4; parallel, 0. With each relaxed and with the full k-points, this state lies 16.4 meV per Co below parallel spins. The list leaves out further states, from −10.0 up.", "Band gap (r²SCAN): 1.75 eV, indirect, from M to A. The least direct gap is 1.80 eV, at R."]}, "run_times": {"this_calculation": ["r²SCAN single point, 17 runs: from 1 s (6 atoms, 90 k-points, light settings) to 23 s (6 atoms, 512 k-points, spin-polarised) on 4 vCPUs (Intel Xeon), summing to 2.7 min.", "r²SCAN relaxation (6 atoms, 175 k-points, spin-polarised, 5 steps): 49 s on 4 vCPUs (Intel Xeon).", "r²SCAN relaxation (6 atoms, 512 k-points, spin-polarised, 5 steps): 29 s on 16 vCPUs (AMD EPYC).", "r²SCAN single point with band energies, 2 runs (6 atoms, 512 k-points, spin-polarised): 16 s (bands at 45 k-points) and 19 s (bands at 166 k-points) on 4 vCPUs (AMD EPYC).", "Together these used 24 vCPU-minutes."]}}